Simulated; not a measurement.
{"formula": "SrSe", "space_group": "Fm-3m", "property": "an insulator's quasiparticle gap, with spin–orbit coupling", "method": {"name": "G₀W₀ with spin–orbit coupling, starting from the crystal as relaxed in r²SCAN+rVV10", "program": "dft", "run_in": "G₀W₀ with spin–orbit coupling", "as_run": ["G₀W₀ from r²SCAN, by the DFT code, on the structure that r²SCAN+rVV10 relaxed in the DFT code, with the screening's full dependence on frequency and without phonons. Each band edge is then moved as spin–orbit coupling moves it in r²SCAN."], "by_quantity": ["band gap, least direct gap: G₀W₀ from r²SCAN, plus r²SCAN's shift by spin–orbit coupling"], "in_general": "One step of many-body perturbation theory corrects the band edges, usually r²SCAN's. With elements beyond Ni, each then moves as spin–orbit coupling moves it in r²SCAN. Excitons and phonons are left out. On 23 heavy-atom crystals it missed measured gaps by 0.2 eV on average and 0.9 at worst, mostly too wide. Beyond those, CsF's was 0.8 too narrow. Copper's filled d levels make gaps about 1 eV too narrow, probably partly because our basis is incomplete. The DFT code calculates the quasiparticle levels, and r²SCAN's with and without the coupling. Our own scripts extrapolate the first in plane waves and k-points, interpolate them onto the crystal's denser bands, and add the coupling's effect.", "caveats": ["No parameter was fitted to measurement, but r²SCAN is G₀W₀'s usual start here because it came nearest to measured gaps in tests, which may have included this crystal."]}, "notes": ["G₀W₀ from r²SCAN, by the DFT code, on the structure that r²SCAN+rVV10 relaxed in the DFT code, with the screening's full dependence on frequency and without phonons. Each band edge is then moved as spin–orbit coupling moves it in r²SCAN."], "values": {"band_gap_by_G₀W₀_plus_r²SCAN's_shift_by_spin–orbit_coupling_in_eV": 3.88, "least_direct_gap_by_G₀W₀_plus_r²SCAN's_shift_by_spin–orbit_coupling_in_eV": 4.52, "excess_of_the_least_direct_gap_over_the_band_gap_by_G₀W₀_plus_r²SCAN's_shift_by_spin–orbit_coupling_in_eV": 0.64}, "structure": {"cell": {"a": 6.242}, "sites": [["Sr", "4a", 0, 0, 0], ["Se", "4b", 0.5, 0.5, 0.5]], "relaxed_in": "r²SCAN+rVV10", "starting_structure": "a measured one from the Crystallography Open Database"}, "notes_on_the_results": {"notes": ["Band gap in G₀W₀, with spin–orbit coupling: 3.88 eV, indirect, from Γ to X. The least direct gap is 4.52 eV, at X. Without the coupling the band gap is 4.01 eV. The steps and the error that follow are of that gap.", "In r²SCAN without rVV10, G₀W₀'s two edge states lie 2.64 eV apart. With bare exact exchange in place of r²SCAN's exchange and correlation they would lie 8.8 eV apart, so screening takes back 4.8 eV. The quasiparticles' weights Z are 0.79 at the top and 0.82 at the bottom.", "Convergence: 128 k-points, with the screening and the empty bands cut off at 100 eV, give an unconverged 3.68 eV. Extrapolating the mesh, from 64 and 128 points, changes that by +0.03 eV. Extrapolating the basis, by runs with harder PAW files and cutoffs of up to 600 eV on a coarser mesh, changes it by +0.30 eV. The numerical error is about ±0.06 eV, mostly from the basis."], "on_the_method": {"caveats": ["The numerical error is about ±0.06 eV, mostly from the basis."], "uncertainty_of_the_calculation": {"band gap": "0.06 eV"}}}, "run_times": {"this_calculation": ["G₀W₀@r²SCAN quasiparticle energies with their ground state, 6 runs (2 atoms): from 4 s (2×2×2 k-mesh, 151 bands, 100 eV screening cutoff) to 10 min (2×2×2 k-mesh, 2,043 bands, 600 eV screening cutoff) on 4 vCPUs (Intel Xeon), summing to 15 min.", "r²SCAN single point, 2 runs (2 atoms): 2 s (5×5×5 k-mesh) and 2 s (9×9×9 k-mesh) on 4 vCPUs (Intel Xeon).", "r²SCAN single point with band energies, 2 runs (2 atoms, 5×5×5 k-mesh): 1 s (bands at 46 k-points) and 1 s (bands at 6 k-points) on 4 vCPUs.", "r²SCAN+SOC single point with band energies (2 atoms, 5×5×5 k-mesh, with a search for the band edges over many further k-points): 5 s on 4 vCPUs (AMD EPYC).", "Together these used 62 vCPU-minutes."]}}